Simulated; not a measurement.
{"formula": "Mg4Ir2AlSi", "space_group": "P-6m2", "property": "orbital make-up of the electronic states", "method": {"name": "r²SCAN, with Löwdin's projections of the states", "program": "our DFT code", "known_error": "In our tests on 61 crystals, our DFT code and VASP agreed within 0.05 eV on a centre and 1 point on a share nine times in ten, but another choice of orbitals often changes a share by 10 to 60% of itself, and typically moves a centre by 0.1 eV, or by 0.3 for an early metal's d and 0.7 for a metal's p."}, "notes": ["Our DFT code projects the states on free atoms' orbitals, made orthogonal by Löwdin's method, and our own script averages over energy, so counts and shares are approximate.", "A shell's centre is the mean energy of the middle 80% of its filled states, over all its element's atoms, and its marks are the means around their 10% and 90% points. Its count includes its share of the bonds, so a formally empty shell has one too.", "Energies are from the Fermi level, and states are counted down to −12 eV, or −17 for Al 3p and Si 3p. A shell may have gaps between its marks, so its centre is a mean and needn't be a level. Weight in a distant band can pull a mark far out, and the centre too.", "Densities of states are of both spins, and are converged to about 5%, except beside narrow peaks and in dips. Those at the Fermi level are averaged over about 0.1 eV, so beside a steep edge they take in its tail.", "The rest of the states lies in shells that aren't named, such as most elements' outer s, or in no orbital, as between the atoms. Most metals' empty p shells aren't projected on, so their neighbours' counts and shares take in part of that weight.", "These states are calculated without spin–orbit coupling, which would split Ir 5d."], "structure": {"cell": {"a": 4.216, "c": 8.861}, "sites": [["Mg", "2g", 0, 0, 0.3323], ["Mg", "2h", "1/3", "2/3", 0.1689], ["Ir", "1a", 0, 0, 0], ["Ir", "1d", "1/3", "2/3", 0.5], ["Al", "1e", "2/3", "1/3", 0], ["Si", "1f", "2/3", "1/3", 0.5]], "relaxed_in": "r²SCAN", "starting_structure": "a calculated one from the Open Quantum Materials Database"}, "values": {"filled_shells": {"Ir 5d": {"electrons_per_atom": 8.5, "centre_eV": -2.83, "lower_mark_eV": -4.6, "upper_mark_eV": -1.4}, "Al 3p": {"electrons_per_atom": 2.6, "centre_eV": -3.23, "lower_mark_eV": -5.9, "upper_mark_eV": -0.4}, "Si 3p": {"electrons_per_atom": 3.4, "centre_eV": -3.61, "lower_mark_eV": -5.9, "upper_mark_eV": -0.5}}, "states_at_the_fermi_level_per_eV_per_atom": 0.4, "mean_states_per_eV_per_atom_in_ranges_from_the_fermi_level": {"−1.5 to 0 eV": 0.45, "−0.3 to 0 eV": 0.53, "0 to 0.3 eV": 0.31, "0 to 1.5 eV": 0.19}, "shares_at_the_fermi_level_percent": {"Ir 5d": 25, "Al 3p": 23, "Si 3p": 16, "the rest": 37}, "states_at_the_fermi_level_per_eV_per_atom_of_its_element": {"Ir 5d": 0.4, "Al 3p": 0.73, "Si 3p": 0.5}}, "ground_state": {"method": "r²SCAN", "program": "our DFT code", "energy_above_hull_meV_per_atom": 13, "magnetic_order": "none"}, "notes_on_the_results": {"notes": ["Within 1.5 eV of the Fermi level the density of states, per eV and atom and averaged over about 0.1 eV, is highest (0.56) at −0.95 eV. It stays above half of that from −1.53 to +0.18 eV, which reaches beyond those 1.5 eV. Within 1.5 eV of the Fermi level it is lowest (0.14) at +0.95 eV."]}, "run_times": {"this_property": ["Our DFT code, r²SCAN single point with density of states (8 atoms, 400 k-points, 2,592-point k-mesh for the density of states): 45 s on 4 vCPUs (AMD EPYC)."]}}